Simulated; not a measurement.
{"formula": "LaRh2Al9", "space_group": "P6/mmm", "property": "optical response and colour of a metal", "method": {"name": "r²SCAN", "program": "dft", "known_error": "In our tests on 21 metals, its reflectance near 633 nm missed the measured one by 4 percentage points in the median, but by 19 to 28 in copper, TiN and AuAl₂, and in an earlier test by 38 in VN."}, "notes": ["The spectrum is that of independent particles, without local fields or spin–orbit coupling. The free electrons' damping isn't calculated, but taken as 0.1 eV. The transitions between bands are smeared by 0.1 eV, and their lifetimes, which would smooth peaks and dips, are left out.", "A reflectance is a flat surface's at normal incidence, and the colour is that of its mirror reflection in daylight. They and ε are means over polarisations. The film is free-standing and has that mean ε, and the sunlight is AM1.5G. The sphere is far smaller than the wavelength, and a value for a range is a mean over photon energy.", "r²SCAN misplaces the f levels of La, so the transitions from or to them are unreliable.", "The lowest plasmon is taken as the first energy at which ε₁ rises through zero with an ε₂ under 2, or under 5 if that zero is sharp. The strongest peak of energy loss can lie far higher. Over 8 eV ε₁ often grazes zero, so the plasmon can be many eV wide, and another zero could have counted. Its energy hasn't been tested against measurement."], "structure": {"cell": {"a": 8.018, "c": 3.969}, "sites": [["La", "1a", 0, 0, 0], ["Rh", "2c", "1/3", "2/3", 0], ["Al", "3f", 0.5, 0, 0], ["Al", "6m", 0.2093, 0.4186, 0.5]], "relaxed_in": "r²SCAN", "starting_structure": "a calculated one from the Alexandria database"}, "values": {"unscreened_plasma_energy_of_free_electrons_eV": 2.38, "polarisation_of_plasmon_and_onset": "none, as they are those of the mean ε", "lowest_plasmon_eV": 15.09, "interband_onset_eV": null, "reflectance_percent": {"450 nm": 58, "550 nm": 62, "633 nm": 65, "650 nm": 65}, "permittivity_at_633_nm": {"ε1": -4.7, "ε2": 39}, "interband_ε2": {"0.5 eV": 44, "0.75 eV": 23, "1 eV": 23, "1.25 eV": 28, "1.5 eV": 40, "2 eV": 36, "3 eV": 17, "5 eV": 6.6}, "plasmonic_quality_−ε1/ε2_at_633_nm": 0.12, "colour_CIELAB": {"L*": 83, "a*": 2, "b*": 3, "C*": 4}, "sunlight_absorbed_by_an_opaque_piece_percent": 41, "daylight_through_a_10_nm_film_percent": 15, "width_of_hyperbolic_range_eV": 0.0, "absorption_of_a_small_sphere_in_water_um2_per_um3": {"400 to 700 nm": 11, "700 to 1350 nm": 2.7}, "mean_interband_ε2_from_800_to_2500_nm": 29}, "ground_state": {"method": "r²SCAN", "program": "dft", "energy_above_hull_meV_per_atom": 63, "magnetic_order": "none"}, "notes_on_the_results": {"notes": ["The mean ε₁ first rises through zero at 0.61 eV, but with an ε₂ of 33 that is too damped to count as a plasmon. The lowest zero that is sharp, or has little loss, is the plasmon at 15.09 eV.", "Up to 8 eV, the mean ε₂ of the transitions between bands has a local peak of 44 at 1.7 eV. It is already over 1 at 0.3 eV, the lowest energy that is looked at, so no onset is given. A clear window, in which it stays under 1 just above the plasmon, is looked for only where the plasmon lies under 5 eV.", "At 633 nm, by axis, ε is −7.2 + 42i across c and 0.32 + 33i along c. Depending on the polarisation, it reflects 68% across c and 61% along c, a contrast of 6 points by the unrounded values.", "The absorption of a small sphere of it in water has no strong, clear peak between 0.5 and 5 eV, but rises to 80 μm² per μm³ by 5 eV. The sphere's plasmon needs ε₁ near −3.5 and a small ε₂.", "From 2.20 eV to 2.48 eV, ε₁ is negative for one polarisation and positive for another, and that is the widest of several such stretches. But to count as hyperbolic it has to be larger in size than ε₂ in both, and no such range is 0.05 eV wide. Within that stretch it comes nearest at 2.36 eV, where ε is −7.2 + 23i across c and 2.1 + 24i along c.", "The remaining notes are on the crystal's structure and ground state.", "Another structure of this formula, one from Alexandria in space group I4_1/amd, lies 53 meV per atom below the crystal."]}, "run_times": {"this_property": ["r²SCAN single point with independent-particle optics (12 atoms, 396 k-points, 124 bands, k·p interpolation between the k-points): 1.8 min on 4 vCPUs (Intel Xeon)."]}}